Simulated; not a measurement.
{"formula": "NbMn2", "space_group": "Fd-3m", "property": "a calculation that gave no result", "of": {"calculation": "magnetocrystalline anisotropy", "settings": {"functional": "r2SCAN", "self-consistent": false}}, "method": {"name": "magnetocrystalline anisotropy, for the crystal as relaxed in r²SCAN", "program": "dft"}, "notes": ["The remaining notes are on the crystal's structure and ground state.", "r²SCAN can give a metal moments that are too large, or that the real one lacks, and can choose the wrong order."], "caution": "The crystal's structure or ground state is in some doubt; see the notes after the results.", "structure": {"origin_choice": 2, "cell": {"a": 7.064}, "sites": [["Nb", "8a", 0.125, 0.125, 0.125], ["Mn", "16d", 0.5, 0.5, 0.5]], "relaxed_in": "r²SCAN", "starting_structure": "a calculated one from the Open Quantum Materials Database"}, "ground_state": {"method": "r²SCAN", "program": "dft", "energy_above_hull_meV_per_atom": 55, "magnetic_order": "antiferromagnetic"}, "notes_on_the_results": {"notes": ["The anisotropy is not settled, since spin–orbit coupling cants the spins or mixes the levels too strongly for second variation to hold. Second variation gives K = 1.68 MJ/m³, which isn't given as a value. Spin–orbit coupling is added to the collinear state by second variation. In r²SCAN the spin moments within atomic spheres are Mn ±2.99 μB. The finest k-mesh has 5,832 points, with 104 empty bands and a smearing of 0.1 eV.", "The remaining notes are on the crystal's structure and ground state.", "The crystal lies 55 meV per atom above another structure of this formula, one from the Materials Project in space group P6_3/mmc.", "In its magnetic order, a distortion shifts atoms by up to 0.05 Å, which is averaged out in the structure that is given."]}, "run_times": {"this_calculation": ["r²SCAN single point with force-theorem magnetic anisotropy (12 atoms, 216 k-points, spin-polarised): 2.2 min on 4 vCPUs (AMD EPYC).", "r²SCAN single point with force-theorem magnetic anisotropy, 2 runs (12 atoms, 216 k-points, spin-polarised): 2.6 min (1,728-point k-mesh for the non-self-consistent bands) and 7.6 min (5,832-point k-mesh for the non-self-consistent bands) on 16 vCPUs (AMD EPYC).", "pymatgen, Ewald sums of magnetic dipoles: 1 s on 4 vCPUs (AMD EPYC).", "Together these used 2.9 vCPU-hours."]}}